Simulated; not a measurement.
{"formula": "CaNi2TeO6", "space_group": "R3", "property": "relaxed structure and formation energy", "method": {"name": "r²SCAN+U (U = 2.4 eV on Ni)", "program": "dft", "known_error": "On oxides and halides with a U in our tests, it missed measured formation enthalpies by 0.03 eV per atom and volumes by 1% on average. Its competing phases and elements may have used any of our builds. Put on one zero, their energies agreed within 0.13 meV per atom in nine of ten, but about one magnetic run in fifty ended in another state."}, "notes": ["A learned potential took the relaxation's first steps, and DFT finished it. No distortion of lower symmetry was looked for, except any that an order of spins or orbitals brings, so the crystal may be unstable against one.", "The values with spin–orbit coupling rest on a further run, with no atom moved and the spins started along c. All the others leave it out.", "The hull is built from a list of measured and predicted phases of these elements, in the same method. Most of those were relaxed by a learned potential and then loosely by DFT, which in a few left the potential's cell as it was.", "The energies of the metals with a U, and of O₂, F₂ and Cl₂, each have a shift that is fitted to measured formation enthalpies.", "A label such as Ni1 counts that element's sites, in the structure's order.", "The formation energy is relative to fcc Ca, Ni's fitted energy, trigonal Te and O₂'s fitted energy.", "Our list of phases has no other structure of this formula, so none was compared.", "In our tests on oxides of divalent Mn or Ni, the gap in r²SCAN with a U was mostly too narrow, by up to 1.8 eV.", "r²SCAN+U can choose the wrong magnetic order, or give one to a crystal that really has none."], "values": {"formation_energy_eV_per_atom": -1.735, "energy_above_hull_meV_per_atom": 18, "band_gap_eV": 2.88, "gap_is_direct": false, "least_direct_gap_eV": 2.98, "density_g_per_cm3": 5.52, "volume_Å3_per_atom": 11.46, "magnetic_order": "ferrimagnetic", "kind_of_order_is_decided_in_this_method": true, "net_moment_μB_per_formula_unit": 0.0, "formation_energy_with_spin_orbit_eV_per_atom": -1.728, "band_gap_with_spin_orbit_eV": 2.88, "dimensions_of_bonding": 3, "is_polar": true, "nearest_neighbours_Å": {"Te–O": 1.94, "Ni–O": 2.01, "Ca–O": 2.23}, "neighbours": {"Ca": "6 O (3 at 2.23 and 3 at 2.42 Å) [CaO₆ octahedron, angles 77 to 105°]", "Ni1": "6 O (3 at 2.01 and 3 at 2.16 Å) [NiO₆ octahedron, angles 78 to 100°]", "Ni2": "6 O (3 at 2.08 and 3 at 2.16 Å) [NiO₆ octahedron, angles 73 to 99°]", "Te": "6 O (3 at 1.94 and 3 at 1.95 Å) [TeO₆ octahedron, angles 82 to 98°]", "O1": "1 Te at 1.94 Å, 2 Ni at 2.08 and 2.16 Å and 1 Ca at 2.42 Å", "O2": "1 Te at 1.95 Å, 2 Ni at 2.01 and 2.16 Å and 1 Ca at 2.23 Å"}, "shortest_distances_of_other_pairs_Å": {"Ca–Ni": 2.94, "Ni–Ni": 3.79}, "lowest_mixture_of_other_formulas": [{"formula": "Ni3TeO6", "space_group": "R3", "share_of_atoms": 0.5, "formation_energy_eV_per_atom": -1.263, "structure_is_from": "the Materials Project"}, {"formula": "Ca2NiTeO6", "space_group": "P2_1/c", "share_of_atoms": 0.5, "formation_energy_eV_per_atom": -2.242, "structure_is_from": "Alexandria"}], "energy_above_that_mixture_meV_per_atom": 18}, "structure": {"cell": {"a": 5.256, "c": 14.368}, "sites": [["Ca", "3a", 0, 0, 0], ["Ni", "3a", 0, 0, 0.2049], ["Ni", "3a", 0, 0, 0.7139], ["Te", "3a", 0, 0, 0.5161], ["O", "9b", 0.0182, 0.3406, 0.1165], ["O", "9b", 0.0722, 0.7042, 0.2709]], "relaxed_in": "r²SCAN+U (U = 2.4 eV on Ni)", "before_relaxation": {"source": "a calculated one from the Alexandria database", "space_group": "R3", "cell": {"a": 5.317, "c": 14.499}, "sites": [["Ca", "3a", 0, 0, 0], ["Ni", "3a", 0, 0, 0.2068], ["Ni", "3a", 0, 0, 0.7155], ["Te", "3a", 0, 0, 0.5165], ["O", "9b", 0.0186, 0.3394, 0.1164], ["O", "9b", 0.0704, 0.7017, 0.2711]]}}, "notes_on_the_results": {"notes": ["Through its 6 O, Ca shares a face with 1 Ni, edges with 3 Ni, and corners with 3 Ni and 6 Te. Through its 6 O, Ni1 shares a face with 1 Ca, edges with 3 Te, and corners with 3 Ca and 6 Ni (Ni–O–Ni 127 to 142°). Through its 6 O, Ni2 shares a face with 1 Te, edges with 3 Ca, and corners with 6 Ni (Ni–O–Ni 127 to 142°) and 3 Te. Through its 6 O, Te shares a face with 1 Ni, edges with 3 Ni, and corners with 6 Ca and 3 Ni.", "Its opposed Ni moments are equal, as in an antiferromagnet, and it counts as ferrimagnetic only because no symmetry relates their sites.", "Occupations of the d shells' natural orbitals, out of 1 for each spin, with U = 2.4 eV on Ni: Ni1, majority 1.00 × 2, 0.99 × 3 and minority 1.00 × 2, 0.99, 0.15 × 2; Ni2, majority 1.00 × 3, 0.99 × 2 and minority 1.00 × 3, 0.14 × 2.", "The band gap runs from the top of the valence bands at a point near k = (0.5, −0.23, 0.4) in the spin of the positive moments to the bottom of the conduction bands at Γ in the other. The least direct gap within one spin lies at Γ. Here k is in the reciprocal axes of the conventional cell."]}, "run_times": {"relaxation_and_ground_state": ["The learned potential PET-OMat, first guess at the structure, which DFT may not use (10 atoms): 9 s on 4 vCPUs (AMD EPYC).", "r²SCAN+U single point, 10 runs: from 7 s (10 atoms, 98 k-points, light settings) to 31 s (10 atoms, 7×7×7 k-mesh, spin-polarised) on 4 vCPUs (AMD EPYC), summing to 2.5 min.", "r²SCAN+U single point, 4 runs (20 atoms, spin-polarised, light settings): from 11 s (54 k-points) to 13 s (64 k-points) on 16 vCPUs (AMD EPYC), summing to 48 s.", "r²SCAN+U relaxation, 3 runs (spin-polarised): from 7 s (10 atoms, 98 k-points, 5 steps) to 13 s (20 atoms, 49 k-points, 6 steps) on 16 vCPUs (AMD EPYC), summing to 31 s.", "r²SCAN+U single point with band energies, 2 runs (10 atoms, 7×7×7 k-mesh, spin-polarised): 13 s (bands at 92 k-points) and 13 s (bands at 40 k-points) on 16 vCPUs (AMD EPYC).", "r²SCAN+U single point with band energies (10 atoms, 4×4×4 k-mesh, bands at 15 k-points, spin-polarised): 14 s on 4 vCPUs (AMD EPYC).", "r²SCAN+U+SOC single point with band energies (10 atoms, 4×4×4 k-mesh, bands at 15 k-points): 31 s on 16 vCPUs (AMD EPYC).", "Together these used 48 vCPU-minutes."]}}